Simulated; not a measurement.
{"formula": "NbAg4Zn5", "space_group": "P4/mmm", "property": "plasma frequency and Fermi velocity", "method": {"name": "r²SCAN", "program": "The DFT code and BoltzTraP2 26.3.1", "known_error": "In our tests on 28 metals, its plasma frequencies missed the measured ones by 13% in the median and were mostly too high, most of all in the magnets Fe and FeSn, at 1.7 and 2.6 times the measured."}, "notes": ["BoltzTraP2 interpolated the bands from 867 irreducible k-points. The sums over the Fermi surface are at 300 K, without spin–orbit coupling. The plasma frequency is Drude's, unscreened. All electrons are taken to have one mean free path λ, which isn't calculated. Correlations that make electrons heavier are left out."], "values": {"plasma_frequency_eV": 6.49, "rms_fermi_velocity_1e5_m_per_s": 9.26, "resistivity_times_mean_free_path_1e-16_ohm_m2": 11.4, "lowest_plasma_frequency_eV": 5.56, "highest_plasma_frequency_eV": 6.9, "resistivity_times_mean_free_path_along_best_axis_1e-16_ohm_m2": 10.3, "resistivity_times_mean_free_path_along_worst_axis_1e-16_ohm_m2": 14.3}, "structure": {"cell": {"a": 2.894, "c": 18.629}, "sites": [["Nb", "1a", 0, 0, 0], ["Ag", "2g", 0, 0, 0.2029], ["Ag", "2g", 0, 0, 0.4007], ["Zn", "1d", 0.5, 0.5, 0.5], ["Zn", "2h", 0.5, 0.5, 0.1038], ["Zn", "2h", 0.5, 0.5, 0.3015]], "relaxed_in": "r²SCAN", "starting_structure": "a calculated one from the Alexandria database"}, "ground_state": {"method": "r²SCAN", "program": "dft", "energy_above_hull_meV_per_atom": 53, "magnetic_order": "none"}, "notes_on_the_results": {"notes": ["The plasma frequency is 6.90 eV in the ab plane and 5.56 along c, with a root mean square of 6.49. On their own k-mesh, these sums have 0.29 states per eV and atom at the Fermi level.", "The resistivity times λ is 10.3 × 10⁻¹⁶ Ω m² in the ab plane and 14.3 along c, with a harmonic mean of 11.4."]}, "run_times": {"this_property": ["r²SCAN single point with band energies (10 atoms, 392 k-points, bands at 63 k-points): 21 s on 4 vCPUs (AMD EPYC).", "r²SCAN single point with band energies, 7 runs (10 atoms, 392 k-points): from 10 s (bands at 155 k-points) to 19 s (bands at 433 k-points) on 16 vCPUs (AMD EPYC), summing to 1.9 min.", "BoltzTraP2, band interpolation and Boltzmann transport, 4 runs (10 atoms, 9 bands): from 13 s (364 irreducible k-points) to 18 s (867 irreducible k-points) on 4 vCPUs (AMD EPYC), summing to 65 s.", "Together these used 36 vCPU-minutes."]}}